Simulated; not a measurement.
{"formula": "AlTiTaO6", "space_group": "P4_2nm", "property": "electric field gradients and quadrupole couplings", "method": {"name": "r²SCAN", "program": "dft", "known_error": "In our tests on 74 crystals, 83 quadrupole couplings of various elements lay typically 10% from the measured ones, and within 25% four times in five, though small ones can be far off."}, "notes": ["The gradients are for atoms at rest. Vzz is the tensor's principal value of largest size. A coupling is the size of eQVzz/h, for the isotope's tabulated quadrupole moment Q (Stone, IAEA, INDC(NDS)-0833, 2021). A site's number counts its element's sites in the structure's order.", "Spin–orbit coupling is left out, which can move the gradients at and beside Ta. In our tests it moved some heavy elements' by next to nothing, and Bi's in Bi₂Se₃ by over half.", "The remaining notes are on the crystal's structure and ground state.", "The gap in r²SCAN is typically 20 to 30% too narrow, by our tests."], "caution": "Some of these results are doubtful; see the notes after them.", "structure": {"cell": {"a": 4.575, "c": 8.867}, "sites": [["Al", "2a", 0, 0, 0], ["Ti", "2a", 0, 0, 0.3311], ["Ta", "2a", 0, 0, 0.6661], ["O", "4c", 0.1918, 0.1918, 0.1624], ["O", "4c", 0.1955, 0.1955, 0.8379], ["O", "4c", 0.2008, 0.2008, 0.4988]], "relaxed_in": "r²SCAN", "starting_structure": "a calculated one from the Materials Project"}, "values": {"sites": {"Al": {"Vzz_1e21_V_per_m2": 0.63, "asymmetry": 0.59, "Vzz_axis": "at right angles to c (towards a neighbouring O)", "isotope": "27Al", "quadrupole_coupling_size_MHz": 2.22, "highest_NQR_line_MHz": 0.629}, "Ti": {"Vzz_1e21_V_per_m2": 1.84, "asymmetry": 0.95, "isotope": "49Ti", "quadrupole_coupling_size_MHz": 11.0, "highest_NQR_line_MHz": 2.13}, "Ta": {"Vzz_1e21_V_per_m2": -16.4, "asymmetry": 0.66, "isotope": "181Ta", "quadrupole_coupling_size_MHz": 1255, "highest_NQR_line_MHz": 256}, "O1": {"Vzz_1e21_V_per_m2": -2.92, "asymmetry": 0.34, "isotope": "17O", "quadrupole_coupling_size_MHz": 1.81, "highest_NQR_line_MHz": 0.531}, "O2": {"Vzz_1e21_V_per_m2": -2.98, "asymmetry": 0.91, "isotope": "17O", "quadrupole_coupling_size_MHz": 1.84, "highest_NQR_line_MHz": 0.495}, "O3": {"Vzz_1e21_V_per_m2": -3.59, "asymmetry": 0.98, "isotope": "17O", "quadrupole_coupling_size_MHz": 2.22, "highest_NQR_line_MHz": 0.59}}}, "ground_state": {"method": "r²SCAN", "program": "dft", "energy_above_hull_meV_per_atom": 25, "magnetic_order": "none"}, "notes_on_the_results": {"notes": ["By Löwdin's projections, Al's p orbital along the axis of Vzz holds 0.43 electrons, and the two across it 0.43 each on average. These counts move charge from anions to cations, so they compare only between sites with like neighbours, and to about 0.03 electron. In our tests an imbalance of under 0.2 electron followed the gradient poorly.", "Where the asymmetry is near 1, Vzz's sign and axis say little."]}, "run_times": {"this_property": ["r²SCAN single point with electric field gradients (18 atoms, 192 k-points): 13 s on 4 vCPUs (AMD EPYC).", "r²SCAN single point (18 atoms, 192 k-points): 48 s on 4 vCPUs (Intel Xeon).", "Together these used 4.1 vCPU-minutes."]}}